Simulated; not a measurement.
{"step": "tmeda* → CH3N(CH3)CH2CHN(CH3)CH3* + H*", "abbreviations": {"tmeda": "tetramethylethylenediamine, C6H16N2"}, "face": "NiSi₂(111)", "about": "Part of a network of reactions for the thermal atomic layer deposition of NiSi2 on itself. The slab was cut from the crystal at rev-vdW-DF2's lattice (a = 5.437 Å), and is 10.9 Å thick, with its lowest 50% of atoms held and Si outermost. In rev-vdW-DF2 it had the lowest surface energy of 18 endings of 9 low-index faces that aren't polar, each in its smallest cell, at chemical potentials midway between those of the film's equilibria with its two neighbouring solids. In rev-vdW-DF2's tests of this slab with Cl, CO and an adatom, a finer k-mesh than the energies' moved an energy of adsorption by up to 0.02 eV (2.5%), a wider cell (where the site was the same) by 0.009 eV (1.1%), and more held layers by 0.01 eV (1.2%), where the percentages are of those energies' mean size.", "method": "Plane-wave PAW DFT in our DFT code. rev-vdW-DF2 made the structures and vibrations, from starts that learned potentials proposed, and r²SCAN+rVV10, optB88-vdW and RPBE are single points on those structures. optB88-vdW is close kin to rev-vdW-DF2, so their agreement shows little, and RPBE has no dispersion, so it binds large fragments too weakly. A star marks what is adsorbed. Each fragment is alone in its cell on a clean face, where a film that grows is crowded and rough. Energies are electronic, with no zero-point energy unless they say so. The slab is Ni36Si72, with its lowest 54 atoms held, in a cell of 1.15 nm² by 30 Å, with a dipole correction. Its k-mesh is 2×2 shifted for structures and 3×3 shifted for energies, which are extrapolated from a Gaussian smearing of 0.2 eV. Each energy had a search for lower electronic states. rev-vdW-DF2's also tested for a magnet, and the other methods have spin only where it found one. Wavenumbers are with the slab held still, so by the reduced mass the stretch of a bond to one of its atoms is too low, by up to about half where that atom is much the lighter. Reactants and products are each at their lowest found, and apart, from runs that aren't among those timed here. Free molecules and solids were relaxed in rev-vdW-DF2 too, in cells and meshes of their own, and each method has one cutoff for them and the slab. Atoms count as bonded within 1.22 times the sum of their covalent radii plus 0.1 Å, and hollows of different stacking aren't told apart.", "search": "The learned potential PET-MAD began 18 scans and 40 guesses with the bonds half made, and refined the lowest, which it also tried at 24 other places. Another learned potential climbed from 32 copies of the lowest tops. DFT tried 4 of the lowest paths, and a lower one may exist. Moves between sites and conformers are taken to be faster than the step. One calculator jumped between all these structures, which is the likely cause of any warning on its trajectory's energy.", "known_errors": ["Against 15 barriers of small molecules on Ru, Rh, Ir and NiAl, derived from measurements (three are those of functionals that match molecular beams, one of them RPBE), the mean absolute error was 0.41 eV (46% of the mean size) in rev-vdW-DF2, 0.50 (55%) in r²SCAN+rVV10, 0.35 (39%) in optB88-vdW and 0.16 (18%) in RPBE. On average rev-vdW-DF2 put the 7 from the gas 0.56 eV (77%) too low, the 5 splittings on the surface 0.29 eV (31%) too low and the 3 recombinations 0.28 eV (22%) too high. In rev-vdW-DF2, 29 differences between them of over 0.2 eV (0.87 on average) were 58% off, and 86% had the right sign. So rev-vdW-DF2 missed our pass mark (0.2 eV and 25%, with differences under 50% off and 85% right in sign). RPBE met it. Trends between faces are barely tested. No measured case had a halogen, a precursor or a large ligand, or was on Mo or a silicide.", "A random 162 steps were searched again on PET-MAD alone, about three times as hard and from another seed. In rev-vdW-DF2 its top was over 0.1 eV lower (about 14% of a typical barrier) in 24, and that much higher in 11. Only 10 of the lower ones were converged saddles that lead to the products, and those were at most 0.5 eV lower.", "As a test of the program alone, VASP made r²SCAN+rVV10 single points on the same structures for 1099 steps of smaller fragments without spin. Its barriers differed from our DFT code's by a mean 0.004 eV (0.6% of their mean size), and by at most 0.03."], "outcome": "The top is a saddle that was converged on DFT's forces, with a negative curvature along its mode. DFT relaxations from its two sides gave the structures before and after it. Those could stop at 0.05 eV/Å, so either may be a shelf and no true minimum.", "top_above_the_reactants_eV": {"rev-vdW-DF2": 1.57, "r²SCAN+rVV10": 1.61, "optB88-vdW": 1.54, "RPBE": 1.26, "range": "0.35 eV, 23% of their mean size (0.07 eV without RPBE)"}, "top_above_the_free_molecule_eV": {"rev-vdW-DF2": 0.05, "r²SCAN+rVV10": -0.12, "optB88-vdW": -0.05, "RPBE": 1.43, "range": "1.55 eV, 376% of their mean size (0.17 eV without RPBE)", "signs": "differ"}, "reaction_energy_eV": {"rev-vdW-DF2": 0.23, "r²SCAN+rVV10": 0.13, "optB88-vdW": 0.18, "RPBE": 0.1, "range": "0.13 eV, 81% of their mean size (0.10 eV without RPBE)", "signs": "agree"}, "rates": {"about": "By transition-state theory, at kT/h over the highest in free energy of the top and the two sides, with no tunnelling, diffusion or count of equivalent paths. Where two fragments meet, a constant is per site, and is to be multiplied by both coverages. The adsorbate's atoms vibrate harmonically on a rigid slab, with imaginary modes and those under 50 cm⁻¹ raised to that, which understates the entropy of what is loosely bound.", "°C": [200, 300, 400], "forward": {"rev-vdW-DF2_zero_point_change_to_the_top_eV": -0.22, "rev-vdW-DF2_prefactor_over_the_top_at_300_°C_per_s": "2.2e+14", "log10_rate_constant_per_s": {"rev-vdW-DF2": [-0.2, 2.5, 4.3], "r²SCAN+rVV10": [-0.6, 2.1, 4.0], "optB88-vdW": [0.1, 2.7, 4.6], "RPBE": [3.2, 5.2, 6.7], "range": [3.8, 3.1, 2.7], "range_without_RPBE": [0.7, 0.6, 0.6]}}, "backward": {"rev-vdW-DF2_zero_point_change_to_the_top_eV": -0.06, "rev-vdW-DF2_prefactor_over_the_top_at_300_°C_per_s": "1.3e+14", "log10_rate_constant_per_s": {"rev-vdW-DF2": [0.3, 2.8, 4.6], "r²SCAN+rVV10": [-1.1, 1.6, 3.6], "optB88-vdW": [0.2, 2.7, 4.5], "RPBE": [2.3, 4.4, 5.9], "range": [3.4, 2.8, 2.3], "range_without_RPBE": [1.4, 1.2, 1.0]}}, "from_the_gas": {"about": "Of an ideal gas that is trapped at every collision, and then either leaves or takes this step, on 15 sites a nm².", "collisions_per_site_and_s_at_10_Pa": [7500.0, 6800.0, 6300.0], "log10_chance_per_collision": {"rev-vdW-DF2": [-4.3, -4.2, -4.1], "r²SCAN+rVV10": [-2.5, -2.7, -2.8], "optB88-vdW": [-3.3, -3.4, -3.4], "RPBE": [-19.0, -16.3, -14.4], "range": [16.5, 13.6, 11.6], "range_without_RPBE": [1.8, 1.5, 1.3]}}}, "in_rev-vdW-DF2": {"apart": {"tmeda*": "N to 1 Si (×2)", "CH3N(CH3)CH2CHN(CH3)CH3*": "C to 1 Si; N to 1 Si", "H*": "H to 1 Si"}, "along_the_path": {"before": {"eV_against_the_top_on_the_structures_mesh": -1.22, "parting_C10–H11_Å": 1.12, "bonded": "N to 1 Si"}, "top": {"eV_against_the_top_on_the_structures_mesh": 0.0, "parting_C10–H11_Å": 2.12, "bonded": "H to 1 Si; N to 1 Si"}, "after": {"eV_against_the_top_on_the_structures_mesh": -0.11, "parting_C10–H11_Å": 2.72, "bonded": "H to 1 Si; N to 1 Si"}}, "at_the_top": {"bonds_to_the_slab_Å": {"H11–Si(s)": [1.53], "N16–Si(s)": [2.21]}, "own_bonds_Å": {"C1–N5": 1.46, "N5–C6": 1.46, "N5–C10": 1.34, "C10–C13": 1.48, "C13–N16": 1.5, "N16–C17": 1.48, "N16–C21": 1.48}, "bader_charge_e": -0.24, "bader_charges_e": {"C1": 0.32, "N5": -1.09, "C6": 0.34, "C10": 0.45, "C13": 0.29, "N16": -1.03, "C17": 0.28, "C21": 0.28}, "work_function_eV": {"clean": 4.74, "with_it": 2.64}, "moment_of_the_cell_μB": 0.37, "largest_move_of_a_slab_atom_Å": 0.05, "wavenumbers_cm-1": "263i 40 58 71 78 94 105 140 161 181 189 207 254 271 300 304 350 415 428 451 494 532 571 729 798 837 936 962 1005 1025 1051 1069 1074 1109 1127 1144 1155 1199 1216 1244 1320 1355 1383 1388 1396 1401 1414 1420 1425 1427 1436 1438 1442 1446 1447 1529 1879 2784 2879 2892 2901 2903 2910 2986 2992 3000 3009 3013 3032 3034 3036 3056", "structure_Å": "C1 0.00 0.00 3.42; H2 0.14 -0.52 4.38; H3 0.96 0.07 2.90; H4 -0.70 -0.58 2.79; N5 -0.53 1.34 3.67; C6 -1.74 1.39 4.48; H7 -1.60 0.76 5.37; H8 -2.59 1.00 3.89; H9 -1.97 2.41 4.79; C10 -0.28 2.27 2.73; H11 -1.74 1.39 1.48; H12 0.49 2.02 1.99; C13 -0.79 3.66 2.78; H14 -1.03 3.95 3.83; H15 -1.73 3.79 2.20; N16 0.19 4.66 2.25; C17 1.56 4.44 2.76; H18 1.55 4.37 3.86; H19 1.99 3.52 2.33; H20 2.18 5.28 2.44; C21 -0.27 6.01 2.65; H22 -0.19 6.12 3.74; H23 -1.31 6.15 2.33; H24 0.36 6.76 2.15; Si(s) -1.69 1.31 -0.04; Si(s) 0.24 4.62 0.04"}}, "notes": ["In RPBE the reactant lies above the free molecule at this structure, so that method's rates here mean little.", "No barrier was sought between the gas and its adsorbed state."], "run_times": ["a search for a fragment's poses with the learned potential PET-MAD (132 atoms): 947 s on 16 vCPUs (Intel Xeon).", "a search for a step's saddles with the learned potential PET-MAD (132 atoms): 1,673 s on 16 vCPUs (AMD EPYC).", "rev-vdW-DF2 search for a saddle and its ends in our DFT code, with the learned potential PET-MAD choosing the steps, 2 runs (132 atoms): 557 to 1,161 s each on 16 vCPUs (AMD EPYC).", "rev-vdW-DF2 relaxation of a slab in our DFT code (108 atoms): 33 s on 16 vCPUs (AMD EPYC).", "rev-vdW-DF2 single point on a slab in our DFT code, with a search for lower electronic states, 3 runs (108 to 132 atoms): 26 to 684 s each on 16 vCPUs (AMD EPYC).", "r²SCAN+rVV10 single point on a slab in our DFT code, with a search for lower electronic states (108 atoms): 154 s on 16 vCPUs (AMD EPYC).", "optB88-vdW single point on a slab in our DFT code, with a search for lower electronic states (108 atoms): 47 s on 16 vCPUs (AMD EPYC).", "RPBE single point on a slab in our DFT code, with a search for lower electronic states (108 atoms): 34 s on 16 vCPUs (AMD EPYC).", "searches for saddles and their ends with a learned potential, and not DFT (132 atoms): 20 s on one shared H100.", "r²SCAN+rVV10 single point on a slab in our DFT code, with a search for lower electronic states (132 atoms): 358 s on 32 vCPUs (Intel Xeon).", "optB88-vdW single point on a slab in our DFT code, with a search for lower electronic states (132 atoms): 564 s on 32 vCPUs (Intel Xeon).", "RPBE single point on a slab in our DFT code, with a search for lower electronic states (132 atoms): 362 s on 32 vCPUs (Intel Xeon).", "rev-vdW-DF2 force constants of an adsorbate by finite differences in our DFT code, 4 runs (132 atoms): 678 to 1,080 s each on 16 vCPUs (AMD EPYC, Intel Xeon)."]}